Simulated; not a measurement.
{"formula": "Sr3PdBi2", "space_group": "Pnma", "property": "Bader charges", "method": {"name": "r²SCAN+rVV10, with Bader's analysis of the density", "program": "our DFT code", "known_error": "In our tests on over 100 crystals, our DFT code's and VASP's mean charges of an element differed by 0.01 e in the median, and by about 0.3 e at most, in perchlorates, where our DFT code's match a calculation with all the electrons."}, "notes": ["Sites are numbered by element in the order of the structure's list, and are given only where an element's atoms differ by 0.05 e or more.", "A Bader charge is not an oxidation state: in a salt it's usually smaller, and in an alloy it also counts how the atoms share the space.", "Our own script averages the atoms' charges, and gives any maximum of the density on a bond between two like atoms of a non-metal or metalloid to those atoms.", "The values leave out spin–orbit coupling.", "The remaining notes are on the crystal's structure and ground state.", "The ground state's band edges weren't searched for again with spin–orbit coupling, so its gap with that may be too wide. The ground state's two gaps alone don't show whether spin–orbit coupling has inverted the bands.", "Without spin–orbit coupling, the gap in r²SCAN+rVV10 of a compound of Pb, Bi or Po can be far wider than the real one, as it is in PbTe and Bi₂Te₃."], "values": {"mean_charges_e": {"Sr": 1.36, "Pd": -0.96, "Bi": -1.55}, "charges_of_unlike_sites_e": {"Bi1": -1.69, "Bi2": -1.42}, "mean_basin_volumes_Å3": {"Sr": 22.1, "Pd": 29.2, "Bi": 51.2}}, "structure": {"cell": {"a": 13.068, "b": 4.806, "c": 12.607}, "sites": [["Sr", "4c", 0.0531, 0.25, 0.1246], ["Sr", "4c", 0.2289, 0.25, 0.8002], ["Sr", "4c", 0.3837, 0.25, 0.05], ["Pd", "4c", 0.1239, 0.25, 0.3671], ["Bi", "4c", 0.3038, 0.25, 0.4969], ["Bi", "4c", 0.4894, 0.25, 0.8076]], "relaxed_in": "r²SCAN+rVV10", "starting_structure": "a calculated one from the Alexandria database"}, "ground_state": {"method": "r²SCAN+rVV10", "program": "our DFT code", "energy_above_hull_meV_per_atom": 0, "magnetic_order": "none"}, "run_times": {"this_property": ["Our DFT code, r²SCAN+rVV10 single point with Bader charges (24 atoms, 48 k-points): 22 s on 16 vCPUs (AMD EPYC)."]}}